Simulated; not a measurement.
{"material": "PtIn₂ on c-BN(110)", "family": "contacts to nitride semiconductors", "design": {"semiconductor": "c-BN", "face": "(110)", "contact": "PtIn2"}, "name": "PtIn₂ on c-BN(110)", "semiconductor": "c-BN", "semiconductor_face": "(110)", "contact": "PtIn2", "contact_structure": "relaxed from COD 9009697", "contact_space_group": "Fm-3m", "spin": "none, so any magnetic order is left out", "terminating_element": null, "segregated_element": null, "method": "Periodic cells of alternating semiconductor and contact, each with two interfaces and its own orientation of the contact, which takes the strain. The learned potential PET-MAD chose each cell's endings and arrangement. Our DFT code then relaxed all but the semiconductor's middle in r²SCAN (PAW, 480 eV). A barrier joins r²SCAN's Fermi level to the bulk's HSE06 band edges through the electrostatic potential in that middle, with spin–orbit coupling in the valence edge. It and the interface energy are means of the cell's two interfaces. The interface energy is against the bulk semiconductor and the strained contact, whose strain energy is the learned potential's, at the chemical potentials given, which are in the middle of any range that is left free, and against the pure element for any added atoms. That with no reservoir has each cell at the potentials that favour it least, of those that the two crystals allow. A relaxation has settled once its forces are under 0.12 eV/Å and the next step promises under 0.03 eV, or once they are under 0.35 eV/Å and two steps have gained under 0.03 eV.", "check_against_measurements": {"summary": "This method failed its comparison with measurements on such contacts. Against published electron barriers of 13 contacts on GaN and AlN, it was 1.16 eV off (root mean square), though studies of n-type and p-type layers differ by more than that among themselves. Within one study, the difference between two contacts was 1.00 eV off, which is worse than the 0.42 eV of predicting none. AlGaN₂, BN, most compounds and interface energies are unchecked. That comparison came before the search was made to favour stoichiometric faces, and a rerun of most of its cases was still worse than predicting none. The calculated gaps of GaN and AlN are 3.15 and 5.61 eV, against a measured 3.43 (Liu et al., MRS Proceedings) and 6.02 (Physical Review B 82, 075208, 2010). So these values are this method's, and aren't known to be a real contact's.", "properties": {}}, "notes": ["with one cell, the barrier is that of the arrangement found, and another search could give a different one", "every interface is clean and at 0 K; the search lets the outer 3 to 4 Å of each crystal mix, which for a reactive metal can take up most or all of the contact, as that may be only 11 Å thick", "the search is short and can miss the lowest arrangement, and the barriers have no image lowering or band bending", "the k-mesh is shifted to leave out the zone's centre, so states at a band's very edge aren't sampled; a negative barrier means that the Fermi level lies in the band, and its size is rough", "VASP supplied the band edges' small steps from the k-mesh to the true extrema, and the spin–orbit shift", "in choosing the cells, any more or less N than a stoichiometric face has was priced at whichever end of the semiconductor's range of chemical potentials favours it least"], "electron_barrier_eV": 2.14, "hole_barrier_eV": 3.64, "hse06_band_gap_eV": 5.78, "interface_energy_J_per_m2": 3.9, "interface_energy_with_no_reservoir_J_per_m2": 3.9, "values_are": "means over the cells", "cells_without_a_result": 0, "barrier_standard_error_eV": 0.27, "barrier_standard_error_is": "from the 0.27 eV by which such a contact's cells usually scatter", "chemical_potentials_against_the_elements_eV": {"B": -1.32, "N": -1.32, "Pt": -0.91, "In": -0.46}, "cells": [{"contact_face": "(110)", "contact_strains_percent": [-2.3, -2.3], "area_angstrom2": 27.7, "formula": "B48In12N48Pt6", "electron_barrier_eV": 2.14, "hole_barrier_eV": 3.64, "interface_energy_J_per_m2": 3.9, "k_mesh": [6, 4, 1], "largest_force_eV_per_angstrom": 0.303, "relaxation_settled": true, "thickest_mixed_layer_angstrom": 0.0, "contact_atoms": 18, "contact_atoms_over_3.6_angstrom_from_the_semiconductors": 12, "structure_from_the_learned_potential": {"lattice_angstrom": [[2.555, 3.613, 0.0], [-5.11, 3.613, 0.0], [-0.01, 1.767, 35.74]], "species": ["In", "In", "Pt", "In", "Pt", "In", "N", "N", "N", "B", "B", "B", "N", "N", "N", "B", "B", "B", "N", "N", "N", "B", "B", "B", "N", "N", "B", "B", "N", "B", "N", "N", "B", "N", "B", "B", "N", "N", "N", "B", "B", "B", "N", "N", "N", "B", "B", "B", "N", "N", "N", "B", "B", "B", "N", "N", "N", "B", "B", "B", "N", "N", "N", "B", "B", "B", "N", "N", "N", "B", "B", "B", "B", "B", "N", "B", "N", "N", "B", "N", "B", "B", "N", "N", "B", "B", "B", "N", "N", "N", "B", "B", "B", "N", "N", "N", "B", "B", "B", "N", "N", "N", "In", "Pt", "In", "Pt", "In", "In", "In", "In", "Pt", "In", "In", "Pt"], "cartesian_positions_angstrom": [[1.244, 3.498, -14.432], [-1.377, 5.363, -14.395], [-1.357, 2.63, -14.344], [0.022, 1.658, -12.24], [-2.555, 6.192, -12.118], [-2.54, 3.486, -11.984], [-2.548, 2.601, -9.603], [-2.561, 6.22, -9.581], [-0.005, 2.612, -9.574], [-1.284, 5.55, -9.367], [1.271, 1.94, -9.353], [-1.269, 1.939, -9.337], [-3.835, 4.461, -8.338], [-1.278, 4.46, -8.344], [1.277, 4.461, -8.33], [2.554, 3.588, -8.311], [0.001, 3.589, -8.308], [-2.558, 3.587, -8.312], [-2.557, 6.308, -7.028], [-2.559, 2.699, -7.027], [-0.003, 2.695, -7.029], [-1.279, 5.411, -6.985], [-1.28, 1.804, -6.983], [1.274, 1.803, -6.989], [-1.281, 4.495, -5.745], [-1.284, 0.887, -5.748], [-0.003, 3.6, -5.738], [-2.559, 3.604, -5.734], [-3.833, 4.503, -5.751], [-0.002, -0.011, -5.732], [-2.557, 6.308, -4.47], [-2.561, 2.7, -4.476], [-1.279, 5.412, -4.462], [-0.001, 2.703, -4.475], [1.274, 1.801, -4.461], [-1.279, 1.805, -4.461], [-1.278, 4.517, -3.194], [-3.832, 4.517, -3.194], [-1.278, 0.903, -3.194], [-2.555, 3.613, -3.194], [-5.11, 3.613, -3.194], [0.0, 3.613, -3.194], [-2.555, 2.71, -1.916], [-2.555, 6.323, -1.916], [0.0, 2.71, -1.916], [-1.278, 5.42, -1.916], [1.278, 1.807, -1.916], [-1.278, 1.807, -1.916], [-1.278, 4.517, -0.639], [-3.832, 4.517, -0.639], [-1.278, 0.903, -0.639], [-2.555, 3.613, -0.639], [0.0, 0.0, -0.639], [0.0, 3.613, -0.639], [-2.555, 2.71, 0.639], [-2.555, 6.323, 0.639], [0.0, 2.71, 0.639], [-1.278, 5.42, 0.639], [-3.832, 5.42, 0.639], [-1.278, 1.807, 0.639], [-1.278, 4.517, 1.916], [-3.832, 4.517, 1.916], [-1.278, 0.903, 1.916], [-2.555, 3.613, 1.916], [-5.11, 3.613, 1.916], [0.0, 3.613, 1.916], [-2.555, 2.71, 3.194], [-2.555, 6.323, 3.194], [0.0, 2.71, 3.194], [-1.278, 5.42, 3.194], [1.278, 1.807, 3.194], [-1.278, 1.807, 3.194], [-0.0, -0.0, 4.46], [-2.554, 3.614, 4.46], [-1.278, 0.898, 4.476], [0.002, 3.613, 4.46], [-1.276, 4.508, 4.473], [-3.833, 4.509, 4.473], [-1.273, 1.805, 5.735], [-2.558, 6.311, 5.745], [-1.277, 5.414, 5.734], [1.277, 1.798, 5.734], [-2.554, 2.699, 5.744], [0.005, 2.702, 5.745], [0.001, -0.012, 6.986], [-2.561, 3.605, 6.985], [0.003, 3.608, 6.987], [-1.282, 4.5, 7.027], [-1.272, 0.893, 7.028], [-3.838, 4.502, 7.021], [-1.274, 5.405, 8.312], [-1.275, 1.791, 8.312], [1.277, 1.782, 8.311], [-2.556, 6.268, 8.332], [0.004, 2.664, 8.344], [-2.552, 2.663, 8.339], [0.004, 0.135, 9.334], [-2.559, 3.754, 9.355], [-0.005, 3.751, 9.369], [-3.841, 4.417, 9.572], [-1.282, 4.423, 9.582], [1.286, 4.422, 9.604], [-1.255, 1.633, 11.988], [-1.272, 4.333, 12.122], [-3.805, 3.412, 12.26], [-0.082, 0.78, 14.358], [-0.102, 3.512, 14.401], [-2.59, 5.26, 14.441], [-3.937, 3.506, 16.714], [-1.316, 1.654, 16.694], [-1.349, 4.384, 16.736], [-0.107, 3.506, 19.037], [-2.596, 5.269, 19.053], [-0.075, 0.772, 19.013]]}, "structure_relaxed_in_r2scan": {"lattice_angstrom": [[2.555, 3.613, 0.0], [-5.11, 3.613, 0.0], [-0.017, 1.846, 35.389]], "species": ["In", "In", "Pt", "In", "Pt", "In", "N", "N", "N", "B", "B", "B", "N", "N", "N", "B", "B", "B", "N", "N", "N", "B", "B", "B", "N", "N", "B", "B", "N", "B", "N", "N", "B", "N", "B", "B", "N", "N", "N", "B", "B", "B", "N", "N", "N", "B", "B", "B", "N", "N", "N", "B", "B", "B", "N", "N", "N", "B", "B", "B", "N", "N", "N", "B", "B", "B", "N", "N", "N", "B", "B", "B", "B", "B", "N", "B", "N", "N", "B", "N", "B", "B", "N", "N", "B", "B", "B", "N", "N", "N", "B", "B", "B", "N", "N", "N", "B", "B", "B", "N", "N", "N", "In", "Pt", "In", "Pt", "In", "In", "In", "In", "Pt", "In", "In", "Pt"], "cartesian_positions_angstrom": [[1.369, 3.25, -14.275], [-1.264, 5.146, -14.165], [-1.212, 2.384, -14.193], [0.228, 1.332, -12.197], [-2.318, 5.846, -11.702], [-2.286, 3.201, -11.825], [-2.525, 2.638, -9.556], [-2.558, 6.292, -9.5], [0.001, 2.65, -9.543], [-1.29, 5.516, -9.526], [1.284, 1.966, -9.394], [-1.258, 1.965, -9.326], [-3.82, 4.5, -8.328], [-1.276, 4.497, -8.341], [1.285, 4.497, -8.303], [2.569, 3.634, -8.323], [-0.002, 3.623, -8.334], [-2.543, 3.615, -8.336], [-2.546, 6.331, -7.013], [-2.55, 2.709, -7.022], [0.004, 2.707, -7.013], [-1.275, 5.426, -7.04], [-1.276, 1.811, -6.999], [1.291, 1.815, -7.009], [-1.273, 4.52, -5.762], [-1.276, 0.902, -5.744], [0.002, 3.611, -5.745], [-2.548, 3.612, -5.749], [-3.825, 4.516, -5.746], [0.005, 0.003, -5.742], [-2.552, 6.322, -4.468], [-2.551, 2.707, -4.469], [-1.275, 5.418, -4.474], [0.001, 2.708, -4.465], [1.28, 1.808, -4.468], [-1.274, 1.803, -4.467], [-1.278, 4.517, -3.194], [-3.832, 4.517, -3.194], [-1.278, 0.903, -3.194], [-2.555, 3.613, -3.194], [-5.11, 3.613, -3.194], [0.0, 3.613, -3.194], [-2.555, 2.71, -1.916], [-2.555, 6.323, -1.916], [0.0, 2.71, -1.916], [-1.278, 5.42, -1.916], [1.278, 1.807, -1.916], [-1.278, 1.807, -1.916], [-1.278, 4.517, -0.639], [-3.832, 4.517, -0.639], [-1.278, 0.903, -0.639], [-2.555, 3.613, -0.639], [0.0, 0.0, -0.639], [0.0, 3.613, -0.639], [-2.555, 2.71, 0.639], [-2.555, 6.323, 0.639], [0.0, 2.71, 0.639], [-1.278, 5.42, 0.639], [-3.832, 5.42, 0.639], [-1.278, 1.807, 0.639], [-1.278, 4.517, 1.916], [-3.832, 4.517, 1.916], [-1.278, 0.903, 1.916], [-2.555, 3.613, 1.916], [-5.11, 3.613, 1.916], [0.0, 3.613, 1.916], [-2.555, 2.71, 3.194], [-2.555, 6.323, 3.194], [0.0, 2.71, 3.194], [-1.278, 5.42, 3.194], [1.278, 1.807, 3.194], [-1.278, 1.807, 3.194], [0.002, -0.001, 4.467], [-2.553, 3.615, 4.468], [-1.274, 0.904, 4.471], [0.003, 3.613, 4.474], [-1.274, 4.517, 4.469], [-3.832, 4.518, 4.468], [-1.272, 1.808, 5.751], [-2.55, 6.326, 5.746], [-1.273, 5.42, 5.746], [1.281, 1.809, 5.747], [-2.55, 2.708, 5.746], [0.004, 2.714, 5.76], [0.004, 0.008, 7.002], [-2.543, 3.621, 7.009], [0.006, 3.617, 7.04], [-1.268, 4.518, 7.014], [-1.272, 0.903, 7.021], [-3.826, 4.515, 7.012], [-1.265, 5.439, 8.32], [-1.262, 1.808, 8.334], [1.277, 1.818, 8.333], [-2.547, 6.305, 8.305], [0.004, 2.692, 8.343], [-2.541, 2.689, 8.326], [0.031, 0.165, 9.325], [-2.544, 3.771, 9.39], [-0.011, 3.712, 9.525], [-3.82, 4.463, 9.545], [-1.279, 4.488, 9.5], [1.313, 4.441, 9.552], [-1.01, 1.416, 11.824], [-1.043, 4.063, 11.705], [-3.608, 3.161, 12.203], [0.057, 0.605, 14.198], [0.004, 3.368, 14.171], [-2.474, 5.086, 14.279], [-3.805, 3.354, 16.565], [-1.172, 1.496, 16.498], [-1.212, 4.238, 16.56], [0.025, 3.358, 18.834], [-2.452, 5.113, 18.892], [0.062, 0.628, 18.835]]}}], "run_times": ["structure search with the learned potential PET-MAD (114 atoms): 610 s on 16 vCPUs (AMD EPYC).", "r²SCAN relaxation in our DFT code (114 atoms): 392 s on 16 vCPUs (Intel Xeon).", "r²SCAN single point in our DFT code (114 atoms): 196 s on 16 vCPUs (AMD EPYC)."]}